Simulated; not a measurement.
{"formula": "Na2SiO3", "space_group": "Cmc2_1", "property": "lattice thermal conductivity", "of": {"temperature_K": 300}, "method": {"name": "the phonons' Boltzmann equation with three-phonon, four-phonon and isotope scattering, and wave-like tunnelling between branches, on forces from r²SCAN", "program": "The DFT code, phono3py 4.13 and FourPhonon 1.3, with our own scripts for the force constants", "known_error": "In our test of r²SCAN near 300 K on 44 crystals that are bonded in three dimensions, it lay typically 13% above single crystals' measured values and 50% above polycrystals', and one in ten was off by a factor of 2."}, "notes": ["The conductivity is a mean over directions, for the perfect lattice as it is at 0 K, whether or not that survives to this temperature.", "The force constants were fitted to the forces in 118 randomly displaced supercells, with Born charges found by perturbation theory with r²SCAN.", "The strongest bonds set the cubic forces' share, which says little of a loosely held atom.", "The carriers' medians are weighted by the heat that each mode carries, and that of the free path needn't be the product of the other two. These medians follow whichever modes still carry the heat, so more scattering can raise them.", "Branches are counted from the lowest at each wavevector.", "The phonons' mesh has 770 wavevectors, and a listed mode's share of the heat is that of all its equivalent wavevectors together. The modes nearest Γ also stand for the longer waves that the mesh misses, so their shares, and those of the lowest frequencies, depend on the mesh.", "Tunnelling between branches is in the conductivity, and is left out of the shares of the heat and of the medians.", "An element's sites are numbered in the order in which the structure lists them.", "Wavevectors q are in the reciprocal axes of the conventional cell.", "The remaining notes are on the crystal's structure and ground state.", "The gap in r²SCAN is typically 20 to 30% too narrow, by our tests."], "values": {"conductivity_W_per_m_K": 5.7, "conductivity_by_axis_W_per_m_K": {"a": 4.6, "b": 4.8, "c": 7.5}, "isotopically_pure_conductivity_W_per_m_K": 5.7, "conductivity_in_100_nm_grains_W_per_m_K": 4.2, "conductivity_by_axis_within_one_100_nm_grain_W_per_m_K": {"a": 3.3, "b": 3.6, "c": 5.8}, "frequency_below_which_heat_is_carried_in_100_nm_grains_cm-1": {"50%": 96, "90%": 353}, "percent_of_heat_by_the_lowest_three_branches_in_100_nm_grains": 67, "lattice_thermal_diffusivity_mm2_per_s": 2.4, "isochoric_heat_capacity_MJ_per_m3_K": 2.37, "heat_carriers": {"median_free_path_nm": 20, "median_speed_km_per_s": 3.5, "median_lifetime_ps": 5.1, "percent_of_heat_capacity_that_carries_half_the_heat": 1.2}, "frequency_below_which_heat_is_carried_cm-1": {"50%": 77, "90%": 240}, "percent_of_heat_by_frequency_cm-1": {"0 to 50": 28, "50 to 100": 35, "100 to 150": 18, "150 to 200": 6, "200 to 250": 3, "250 to 300": 1, "300 to 350": 1, "350 to 400": 0, "400 to 450": 1, "450 to 500": 2, "over 500": 4}, "percent_of_heat_by_branch": {"1": 28, "2": 24, "3": 23, "4": 4, "5": 3, "6": 2, "7 to 36": 16}, "modes_that_carry_the_most_heat": [{"branch": 3, "at": "q = (1/5, 1/7, 1/11)", "equivalent_wavevectors": 8, "frequency_cm-1": 79, "speed_km_per_s": 6.4, "lifetime_ps": 7.0, "percent_of_heat": 2.2}, {"branch": 2, "at": "q = (1/5, 0, 0)", "equivalent_wavevectors": 2, "frequency_cm-1": 24, "speed_km_per_s": 3.7, "lifetime_ps": 72, "percent_of_heat": 2.2}, {"branch": 2, "at": "q = (0, 0, 1/11)", "equivalent_wavevectors": 2, "frequency_cm-1": 29, "speed_km_per_s": 4.5, "lifetime_ps": 48, "percent_of_heat": 2.2}, {"branch": 1, "at": "q = (0, 0, 1/11)", "equivalent_wavevectors": 2, "frequency_cm-1": 24, "speed_km_per_s": 3.8, "lifetime_ps": 66, "percent_of_heat": 2.2}, {"branch": 1, "at": "q = (1/5, 0, 1/11)", "equivalent_wavevectors": 4, "frequency_cm-1": 35, "speed_km_per_s": 4.1, "lifetime_ps": 32, "percent_of_heat": 2.2}, {"branch": 3, "at": "q = (1/5, 0, 1/11)", "equivalent_wavevectors": 4, "frequency_cm-1": 59, "speed_km_per_s": 6.5, "lifetime_ps": 12, "percent_of_heat": 2.0}, {"branch": 3, "at": "q = (0, 1/7, 1/11)", "equivalent_wavevectors": 4, "frequency_cm-1": 71, "speed_km_per_s": 6.9, "lifetime_ps": 8.9, "percent_of_heat": 1.9}, {"branch": 3, "at": "q = (1/5, 0, 0)", "equivalent_wavevectors": 2, "frequency_cm-1": 45, "speed_km_per_s": 6.9, "lifetime_ps": 17, "percent_of_heat": 1.9}], "heat_capacity_weighted_anharmonic_linewidth_percent_of_frequency": 2.6, "cubic_forces_at_classical_thermal_displacements_percent_of_harmonic": 16, "four_phonon_percent_of_heat_carrying_phonons_scattering": 11, "tunnelling_percent_of_conductivity": 7}, "structure": {"cell": {"a": 10.514, "b": 6.064, "c": 4.795}, "sites": [["Na", "8b", 0.1654, 0.1616, 0], ["Si", "4a", 0, 0.3418, 0.4611], ["O", "4a", 0, 0.4138, 0.1223], ["O", "8b", 0.1299, 0.2116, 0.5179]], "relaxed_in": "r²SCAN", "starting_structure": "a measured one from the Crystallography Open Database"}, "ground_state": {"method": "r²SCAN", "program": "dft", "energy_above_hull_meV_per_atom": 0, "magnetic_order": "none"}, "notes_on_the_results": {"notes": ["The conductivity would be 13% higher without four-phonon scattering, and 1% lower in the relaxation-time approximation.", "Our own correction for the longest sound waves, which phono3py's mesh samples poorly, gives 12% of the conductivity.", "The grains' walls are taken to scatter every phonon. The conductivity in grains includes 0.42 W/(m K) of tunnelling, which was calculated again with the walls' scattering added to the modes' widths. The values by axis within one grain include tunnelling.", "Tunnelling isn't calculated again for the mean values without four-phonon scattering and with one isotope of each element, but is held at 0.41 W/(m K).", "By the fitted force constants, the lowest optical mode at Γ is 141 cm⁻¹, with 52% of its kinetic energy on Na and 44% on O (35% on O2); and the lowest mode of the waves that double the cell, at the zone-boundary point q = (1, 0, 0), is 50 cm⁻¹, with 47% of its kinetic energy on Na and 46% on O (44% on O2). A mode can be low because its atoms are heavy, so these shares needn't show which atom is held most loosely.", "A separate calculation of its harmonic spectrum, by frozen waves, found no imaginary mode at its own wavevectors."]}, "run_times": {"this_property": ["Drawing of randomly displaced supercells: 2 s on 4 vCPUs (AMD EPYC).", "r²SCAN single point, 82 runs: from 7 s (48 atoms, 3 k-points) to 20 s (48 atoms, 2×2×2 k-mesh) on 4 vCPUs (AMD EPYC), summing to 18 min.", "r²SCAN single point, 40 runs: from 5 s (60 atoms, 6 k-points) to 10 s (60 atoms, 2×2×2 k-mesh) on 16 vCPUs (AMD EPYC), summing to 5.3 min.", "r²SCAN DFPT permittivity and Born charges with their ground state (12 atoms, 72 k-points, further k-points of its own for the field's response): 10 s on 16 vCPUs (AMD EPYC).", "phono3py and FourPhonon, phonon Boltzmann transport with three-phonon scattering and randomly sampled four-phonon processes, after a fit of force constants to given forces (12 atoms, 770 three-phonon q-points): 4.8 min on 16 vCPUs (AMD EPYC).", "Together these used 3.9 vCPU-hours."]}}